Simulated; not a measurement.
{"formula": "MgGe2O5", "space_group": "P-1", "property": "surface energy and band edges", "of": {"face": "(0 0 1)", "termination": "half a plane of GeO2, with O at 0.92 Å beneath it as cut"}, "method": {"name": "r²SCAN on a slab, with HSE06 for the band edges that are marked so", "program": "dft", "known_error": "In our tests on ten faces, ionisation energies were on average 0.4 eV off in HSE06 and 0.8 in r²SCAN, and up to 1.1 and 1.7 too low (MgO), and seven faces' affinities 0.3 and 0.4 eV off on average, and up to 0.9 and 1.2; the surface energy is untested."}, "notes": ["The band edges are the crystal's own, and leave out the face's states in the gap.", "The cut leaves half of one plane on each side, and a face that ends in a whole plane can have very different values.", "The cut breaks 11.6 Ge–O (1.83 to 1.95 Å) and 7.7 Mg–O (2.30 Å) bonds per nm², for the two new faces together.", "The slab is bare and stoichiometric. A learned potential (PET-OMat) chose its cut and starting positions, from which r²SCAN relaxed it, with its middle held. A reconstruction may have been missed.", "The remaining notes are on the crystal's structure and ground state.", "The gap in r²SCAN is typically 20 to 30% too narrow, by our tests."], "caution": "Some of these results are doubtful; see the notes after them.", "values": {"surface_energy_J_per_m2": 1.41, "ionisation_energy_eV": 7.56, "electron_affinity_eV": 4.07, "ionisation_energy_hse06_eV": 8.39, "electron_affinity_hse06_eV": 3.72, "gap_at_face_eV": 2.77, "filled_surface_states_above_valence_top_eV": 0.36, "empty_surface_states_below_conduction_bottom_eV": 0.36, "tensile_surface_stress_averaged_over_directions_N_per_m": 2.1, "outer_atoms_move_out_from_slab_middle_A": {"O": {"least": -0.19, "greatest": 0.05}, "Ge": -0.56}}, "structure": {"cell": {"a": 5.081, "b": 5.491, "c": 6.727, "alpha": 105.87, "beta": 97.64, "gamma": 111.55}, "sites": [["Mg", "2i", 0.3628, 0.7321, 0.2604], ["Ge", "1a", 0, 0, 0], ["Ge", "1b", 0, 0, 0.5], ["Ge", "2i", 0.3083, 0.678, 0.7593], ["O", "2i", 0.0087, 0.356, 0.1507], ["O", "2i", 0.1215, 0.9542, 0.2504], ["O", "2i", 0.2847, 0.8559, 0.5776], ["O", "2i", 0.3122, 0.359, 0.6218], ["O", "2i", 0.408, 0.1965, 0.0045]], "relaxed_in": "r²SCAN", "starting_structure": "a guess, made by putting other elements into another crystal's structure, and relaxing or resizing it with learned potentials", "slab": {"atoms": 96, "thickness_A": 18.7, "surface_cell": {"a": 5.49, "b": 9.61, "gamma": 100.5}}}, "ground_state": {"method": "r²SCAN", "program": "dft", "energy_above_hull_meV_per_atom": 33, "magnetic_order": "none"}, "notes_on_the_results": {"notes": ["Relaxing forms new Ge–O bonds of 1.85 Å in place of severed ones.", "It moves O atoms by up to 2.0 Å, so the values are of a face that has rearranged, and may no longer end as it was cut.", "Another cut of this face gives 1.47 J/m².", "The remaining notes are on the crystal's structure and ground state.", "Learned potentials relaxed some other structures of this formula and put them higher, and DFT didn't calculate them, so one may still be lower."]}, "run_times": {"this_property": ["The learned potential PET-OMat, first guess at the structure, which DFT may not use (16 atoms): 17 s on 4 vCPUs (Intel Xeon).", "The learned potential PET-OMat, screening and relaxations of candidate slabs, 3 runs (at most 128 atoms): from 87 s (1 face) to 12 min (19 faces) on 16 vCPUs, summing to 15 min.", "r²SCAN relaxation in a fixed cell, 8 runs (cell with vacuum): from 17 s (64 atoms, 6 k-points, 6 steps) to 55 s (96 atoms, 6 k-points, 8 steps) on 16 vCPUs (AMD EPYC), summing to 4.6 min.", "r²SCAN single point, 14 runs: from 9 s (32 atoms, 48 k-points) to 42 s (96 atoms, 12 k-points, cell with vacuum) on 16 vCPUs (AMD EPYC), summing to 5.0 min.", "r²SCAN single point, 2 runs (16 atoms): 12 s (81 k-points) and 13 s (72 k-points) on 4 vCPUs (AMD EPYC).", "r²SCAN single point with band energies, 4 runs (cell with vacuum): from 64 s (80 atoms, 12 k-points, bands at 29 k-points) to 1.7 min (96 atoms, 12 k-points, bands at 29 k-points) on 16 vCPUs (AMD EPYC), summing to 5.0 min.", "r²SCAN single point with band energies (16 atoms, 48 k-points, bands at 1 k-point): 9 s on 4 vCPUs (AMD EPYC).", "HSE06 single point with band energies (16 atoms, 48 k-points, bands at 1 k-point): 14 s on 16 vCPUs (AMD EPYC).", "HSE06 single point, 4 runs (cell with vacuum): from 32 s (48 atoms, 6 k-points) to 85 s (64 atoms, 6 k-points) on 16 vCPUs (AMD EPYC), summing to 4.2 min.", "Together these used 9.2 vCPU-hours.", "These runs were for 4 cuts of its faces together."]}}